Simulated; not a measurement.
{"formula": "K2RuOs3O12", "space_group": "C2", "property": "Mössbauer parameters", "of": {"nucleus": "99Ru"}, "method": {"name": "r²SCAN", "program": "dft", "known_error": "In our tests its isomer shifts missed 11 measured ones by 0.06 mm/s on average, of a range of 1.9."}, "notes": ["The parameters are for atoms at rest. Velocities are for the γ ray of 89.4 keV. The coupling is eQVzz, for the excited level's tabulated quadrupole moment Q of +231 mb (Stone, IAEA, INDC(NDS)-0833, 2021).", "The hyperfine field rests on the calculated magnetic order, leaves out its orbital and dipolar parts, which can be as large, and isn't given as a value. In our tests on two oxides, with parallel spins, it was 0.9 and 2.9 times the measured one.", "The isomer shift is against Ru metal, from the density at the nucleus by a straight line that is fitted to the measured shifts of 11 sites. Four of those are complex ions, which we calculated in salts of our own choice. We haven't compared this nucleus's calculated couplings with measured ones.", "Spin–orbit coupling is left out, which can move the gradients at and beside Os. In our tests it moved some heavy elements' by next to nothing, and Bi's in Bi₂Se₃ by over half.", "The gradients are those of the magnetic state, whose order, uneven filling of the orbitals or slight distortion can give a site a gradient or an asymmetry that the structure's symmetry forbids.", "The gradient at Ru depends on how its open d shell is filled, which spin–orbit coupling, left out here, can change. In our tests on four salts of Fe with nearly degenerate d orbitals, the splittings were mostly 1.6 to 3 times too large.", "Where the asymmetry is near 1, the signs and Vzz's axis say little.", "The remaining notes are on the crystal's structure and ground state.", "Without a U, r²SCAN can turn an insulating oxide or halide with moments into a metal.", "The magnetic orders were compared without spin–orbit coupling, which is strong on Ru and Os, and can change which is lowest.", "r²SCAN can give a metal moments that are too large, or that the real one lacks, and can choose the wrong order."], "caution": "The crystal's structure or ground state is in some doubt; see the notes after the results.", "values": {"sites": {"Ru": {"isomer_shift_mm_per_s": -0.1, "quadrupole_coupling_mm_per_s": -0.07, "Vzz_1e21_V_per_m2": -0.9, "asymmetry": 0.96, "Vzz_axis": "at 49° to its shortest bond (to O)", "contact_hyperfine_field_T": null}}}, "structure": {"cell": {"a": 12.287, "b": 7.163, "c": 7.111, "beta": 124.89}, "sites": [["K", "4c", 0.1234, 0, 0.3785], ["Ru", "2a", 0, 0.4578, 0], ["Os", "2b", 0, 0.4632, 0.5], ["Os", "4c", 0.2498, 0.7094, 0.9968], ["O", "4c", 0.0674, 0.4494, 0.3212], ["O", "4c", 0.1215, 0.6596, 0.6756], ["O", "4c", 0.1263, 0.2745, 0.6903], ["O", "4c", 0.1267, 0.6415, 0.0573], ["O", "4c", 0.1275, 0.2536, 0.0759], ["O", "4c", 0.184, 0.9583, 0.9342]], "relaxed_in": "r²SCAN", "starting_structure": "a calculated one from the Alexandria database"}, "ground_state": {"method": "r²SCAN", "program": "dft", "energy_above_hull_meV_per_atom": 32, "magnetic_order": "antiferromagnetic", "kind_of_order_is_decided_in_this_method": false}, "notes_on_the_results": {"notes": ["At Ru the calculation gives a contact hyperfine field of size 30.7 T.", "By Löwdin's projections, Ru's d orbitals hold 6.10 electrons, and dxy + dx²−y² − (dxz + dyz)/2 − dz² is −0.02, with z along the axis of Vzz. These counts move charge from anions to cations, so they compare only between sites with like neighbours, and to about 0.03 electron. A positive imbalance makes Vzz more positive, but uneven p orbitals, which aren't counted, often outweigh it.", "The remaining notes are on the crystal's structure and ground state.", "The crystal's relaxation began in space group R-3m with 18 atoms in the primitive cell, and didn't keep that symmetry.", "The magnetic order is undecided, since the lowest states are too close to rank with confidence.", "Against the structure on which the magnetic orders were first compared, the lowest one's relaxation shifts atoms by up to 0.28 Å."]}, "run_times": {"this_property": ["r²SCAN single point with electric field gradients, 2 runs (36 atoms, spin-polarised): 3.3 min (96 k-points) and 6.3 min (200 k-points) on 16 vCPUs (Intel Xeon).", "r²SCAN single point (36 atoms, 256 k-points, spin-polarised): 13 min on 16 vCPUs (Intel Xeon).", "Together these used 5.9 vCPU-hours."]}}